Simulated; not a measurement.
{"formula": "TlAgHgTe2", "space_group": "C2/m", "property": "relaxed structure and formation energy", "method": {"name": "r²SCAN+rVV10", "program": "our DFT code"}, "notes": ["A learned potential took the relaxation's first steps, and DFT finished it. No distortion of lower symmetry was looked for, except any that an order of spins or orbitals brings, so the crystal may be unstable against one.", "The values with spin–orbit coupling rest on a further run, with no atom moved. All the others leave it out. In our tests on six compounds, our DFT code and VASP differed by 0.01 eV per atom on average in the coupling's effect on the formation energy.", "The hull is built from a list of measured and predicted phases of these elements, in the same method. Most of those were relaxed by a learned potential and then loosely by DFT, which in a few left the potential's cell as it was.", "In our tests the cohesive energies of 22 transition metals missed by 0.4 eV per atom on average, and a compound carries its elements' errors in proportion.", "Without spin–orbit coupling, which lowers free atoms of Tl, Pb, Bi and Po, the cohesive energy is too high.", "A label such as Te1 counts that element's sites, in the structure's order.", "Our list of phases has no other structure of this formula, so none was compared.", "r²SCAN+rVV10 puts Cu's and Ag's filled d levels too high, so such a compound's gap is typically 0.6 to 1.1 eV too narrow, and can close.", "With spin–orbit coupling a gap in r²SCAN+rVV10 is usually too narrow, so it needn't be nearer the real one than the gap without."], "caution": "Some of these results are doubtful; see the notes after them.", "structure": {"cell": {"a": 17.646, "b": 4.638, "c": 7.65, "beta": 101.2}, "sites": [["Tl", "4i", 0.2635, 0, 0.1888], ["Ag", "4i", 0.1357, 0, 0.5347], ["Hg", "4i", 0.5013, 0, 0.2271], ["Te", "4i", 0.0878, 0, 0.8532], ["Te", "4i", 0.3418, 0, 0.6487]], "relaxed_in": "r²SCAN+rVV10", "before_relaxation": {"source": "a calculated one from the Alexandria database", "space_group": "C2/m", "cell": {"a": 16.938, "b": 4.657, "c": 8.814, "beta": 100.05}, "sites": [["Tl", "4i", 0.2439, 0, 0.2039], ["Ag", "4i", 0.1403, 0, 0.5661], ["Hg", "4i", 0.4925, 0, 0.2338], ["Te", "4i", 0.1003, 0, 0.8592], ["Te", "4i", 0.3508, 0, 0.608]]}}, "values": {"formation_energy_eV_per_atom": -0.171, "energy_above_hull_meV_per_atom": 41, "cohesive_energy_eV_per_atom": 2.43, "band_gap_eV": 0.45, "gap_is_direct": false, "least_direct_gap_eV": 0.56, "density_g_per_cm3": 8.31, "volume_Å3_per_atom": 30.71, "magnetic_order": "none", "formation_energy_with_spin_orbit_eV_per_atom": -0.151, "band_gap_with_spin_orbit_eV": 0.34, "least_direct_gap_with_spin_orbit_eV": 0.44, "dimensions_of_bonding": 3, "is_polar": false, "nearest_neighbours_Å": {"Ag–Te": 2.73, "Hg–Te": 2.75, "Tl–Te": 3.36}, "neighbours": {"Tl": "6 Te at 3.36 to 3.62 Å, 3 Ag (2 at 3.40 and 1 at 3.80 Å) and 2 Tl at 3.66 Å", "Ag": "4 Te (1 at 2.73, 2 at 2.78 and 1 at 3.57 Å), 3 Tl (2 at 3.40 and 1 at 3.80 Å) and 2 Hg at 3.79 Å", "Hg": "3 Te (1 at 2.75 and 2 at 2.80 Å) and 1 Hg at 3.47 Å [HgTe₃ trigonal plane]", "Te1": "1 Ag at 2.73 Å, 2 Hg at 2.80 Å and 3 Tl (2 at 3.56 and 1 at 3.62 Å)", "Te2": "1 Hg at 2.75 Å, 3 Ag (2 at 2.78 and 1 at 3.57 Å) and 3 Tl (2 at 3.36 and 1 at 3.52 Å)"}, "lowest_mixture_of_other_formulas": [{"formula": "Tl2Hg3Te4", "space_group": "C2/c", "share_of_atoms": 0.6, "formation_energy_eV_per_atom": -0.239, "structure_is_from": "the Materials Project"}, {"formula": "Tl4Ag18Te11", "space_group": "I4mm", "share_of_atoms": 0.314, "formation_energy_eV_per_atom": -0.154, "structure_is_from": "the Materials Project"}, {"formula": "TlAgTe", "space_group": "Pnma", "share_of_atoms": 0.086, "formation_energy_eV_per_atom": -0.243, "structure_is_from": "the Materials Project"}], "energy_above_that_mixture_meV_per_atom": 41}, "notes_on_the_results": {"notes": ["With a gap as narrow as this crystal's, r²SCAN+rVV10 can put the wrong valley lowest, as it does in Ge.", "Through its 6 Te, Tl shares faces with 3 Ag, edges with 6 Tl and 1 Hg, and corners with 3 Ag and 7 Hg. Through its 4 Te, Ag shares faces with 3 Tl, edges with 2 Ag, and corners with 3 Tl, 2 Ag (Ag–Te–Ag 113°) and 5 Hg. Through its 3 Te, Hg shares an edge with 1 Tl, and corners with 7 Tl, 5 Ag and 2 Hg (Hg–Te–Hg 112°).", "The formation energy is relative to hcp Tl, fcc Ag, solid Hg and trigonal Te.", "No moments survive from a start with parallel spins.", "The band gap is indirect, from Γ to a point near k = (0.66, 0, −0.15). At their nearest, the two edges' k-points lie 0.25 Å⁻¹ apart. The least direct gap lies at a point near k = (0.57, 0, −0.13). Here k is in the reciprocal axes of the conventional cell.", "Spin–orbit coupling changes the gap by at most a third, and on average narrows the direct gaps by under a third of the least one, so the bands are taken not to be inverted by it."], "on_the_method": {"known_error": "On compounds with a large volume per atom in our tests, it missed measured formation enthalpies by 0.06 eV per atom and volumes by 1.7% on average. Its competing phases and elements may have used any of our builds. Put on one zero, their energies agreed within 0.13 meV per atom in nine of ten, but about one magnetic run in fifty ended in another state."}}, "run_times": {"relaxation_and_ground_state": ["The learned potential PET-MAD, first guess at the structure, which DFT may not use (10 atoms): 11 s on 4 vCPUs (AMD EPYC).", "Our DFT code, r²SCAN+rVV10 single point, 2 runs (10 atoms): 17 s (48 k-points) and 25 s (30 k-points, spin-polarised) on 4 vCPUs (Intel Xeon).", "Our DFT code, r²SCAN+rVV10 single point (10 atoms, 192 k-points): 15 s on 16 vCPUs (Intel Xeon).", "Our DFT code, r²SCAN+rVV10 relaxation, 3 runs (10 atoms): from 10 s (144 k-points, 2 steps) to 38 s (80 k-points, 8 steps) on 16 vCPUs (Intel Xeon), summing to 77 s.", "Our DFT code, r²SCAN+rVV10 single point with band energies, 3 runs (10 atoms, 80 k-points): from 8 s (bands at 22 k-points) to 20 s (bands at 137 k-points) on 16 vCPUs (Intel Xeon), summing to 40 s.", "Our DFT code, r²SCAN+rVV10 single point with band energies (10 atoms, 80 k-points, bands at 11 k-points): 23 s on 4 vCPUs (Intel Xeon).", "Our DFT code, r²SCAN+rVV10+SOC single point with band energies, 2 runs (10 atoms, 48 k-points): 16 s (with a search for the band edges over many further k-points) and 17 s (bands at 12 k-points) on 16 vCPUs (Intel Xeon).", "Together these used 49 vCPU-minutes."]}}